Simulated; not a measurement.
{"formula": "Fe2Ti2O7", "space_group": "C2/m", "property": "band gap", "method": {"name": "HSE06, without phonons or spin–orbit coupling", "program": "dft", "known_error": "In our tests on 44 magnetic insulators of 3d metals, HSE06 missed the measured gap, mostly an edge of absorption, by 0.7 eV on average, and was usually too wide."}, "notes": ["HSE06's band edges were sought on its k-mesh, at points where the ground state's bands lie at or near their edges, and where its own levels pointed to a narrower gap. So a place that symmetry doesn't fix is usually taken from those bands, and is only rough.", "Excitations within a partly filled d shell can absorb light far below this gap.", "Coordinates of k are in the reciprocal axes of the conventional cell.", "The remaining notes are on the crystal's structure and ground state.", "r²SCAN+U can choose the wrong magnetic order, or give one to a crystal that really has none."], "structure": {"cell": {"a": 6.25, "b": 8.59, "c": 5.131, "beta": 100.99}, "sites": [["Fe", "4g", 0, 0.3132, 0], ["Ti", "4i", 0.2545, 0, 0.3928], ["O", "2c", 0, 0, 0.5], ["O", "4i", 0.4364, 0, 0.7383], ["O", "8j", 0.2259, 0.1796, 0.1964]], "relaxed_in": "r²SCAN+U (U = 2.5 eV on Fe and 1.4 eV on Ti)", "starting_structure": "a calculated one from the Alexandria database"}, "values": {"band_gap_eV": 3.66, "gap_type": "indirect", "valence_top_at": "Γ", "conduction_bottom_at": "near k = (0.18, 0, −0.37)", "least_direct_gap_eV": 3.71, "least_direct_gap_at": "near k = (0.03, 0, −0.06)", "sizes_of_the_largest_moments_within_atomic_spheres_μB": {"Fe": 3.99}}, "measured": ["Measured on Fe10Ti10O35 (phase not stated): optical gap 2.5 eV."], "ground_state": {"method": "r²SCAN+U", "program": "dft", "energy_above_hull_meV_per_atom": 91, "band_gap_eV": 2.66, "magnetic_order": "antiferromagnetic"}, "run_times": {"this_property": ["HSE06 single point with band energies (11 atoms, 48 k-points, bands at 6 k-points, spin-polarised): 39 s on 16 vCPUs (Intel Xeon)."]}}